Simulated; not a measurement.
{"formula": "Ge5Te4Se", "space_group": "C2/m", "property": "lattice thermal conductivity", "of": {"temperature_K": 300}, "method": {"name": "harmonic phonons by finite displacements in r²SCAN+rVV10", "program": "Our DFT code for the forces and phonopy 4.13 for the interpolation, with our own scripts for the force constants and sums", "known_error": "In our tests of r²SCAN, 11 of 136 crystals with a measured structure had an imaginary mode, and in 7 crystals whose lowest mode was at 20i to 73i cm⁻¹, VASP's lay within 9 cm⁻¹ of it."}, "notes": ["The values leave out spin–orbit coupling.", "The remaining notes are on the crystal's structure and ground state.", "With spin–orbit coupling a gap in r²SCAN+rVV10 is usually too narrow, so it needn't be nearer the real one than the gap without."], "caution": "Some of these results are doubtful; see the notes after them.", "values": {"conductivity_W_per_m_K": null}, "structure": {"cell": {"a": 13.752, "b": 4.152, "c": 10.154, "beta": 119.47}, "sites": [["Ge", "2a", 0, 0, 0], ["Ge", "4i", 0.1961, 0, 0.7915], ["Ge", "4i", 0.4053, 0, 0.5943], ["Te", "4i", 0.1962, 0, 0.3038], ["Te", "4i", 0.3963, 0, 0.0964], ["Se", "2c", 0, 0, 0.5]], "relaxed_in": "r²SCAN+rVV10", "starting_structure": "a calculated one from the Alexandria database"}, "ground_state": {"method": "r²SCAN+rVV10", "program": "our DFT code", "energy_above_hull_meV_per_atom": 61, "magnetic_order": "none"}, "notes_on_the_results": {"notes": ["No conductivity was calculated, since the Boltzmann equation needs every phonon to be real.", "With so small a gap the electrons are smeared by 0.15 eV, as a metal's are, which can put some of them across it.", "There are imaginary modes at 6 of the 6 wavevectors that were calculated. The lowest calculated mode is 109i cm⁻¹ at Γ. It has 60% of its kinetic energy on Ge, 24% on Te and 16% on Se, and moves the atoms mostly along b. So the crystal would distort at 0 K, unless zero-point motion prevents it. Heat can make such a structure stable, which harmonic phonons can't show.", "The remaining notes are on the crystal's structure and ground state.", "In r²SCAN+rVV10, a gap as narrow as this crystal's is often half the real one, or less."]}, "run_times": {"this_property": ["Our DFT code, r²SCAN+rVV10 single point, 90 runs: from 9 s (10 atoms, 288 k-points) to 67 s (20 atoms, 144 k-points) on 16 vCPUs (AMD EPYC), summing to 66 min.", "phonopy, phonon spectrum and thermal properties from given force constants (10 atoms): 2 s on 4 vCPUs (AMD EPYC).", "phonopy, phonon density of states from given force constants (10 atoms): 2 s on 4 vCPUs (AMD EPYC).", "Together these used 18 vCPU-hours."]}}